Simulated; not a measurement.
{"series": "dissociative adsorption, as the site's atoms change (reaction: SiHCl₃(g) → SiHCl₂* + Cl*; crystal: Si; face: (001)-2×1 with rebonded SB steps; cover of the other sites: H; site: two neighbouring rebonded atoms at a step's foot)", "what_changes": "the site's atoms", "about": "These values are gathered from the members' own records, and the series may have further members that aren't given here. A pair of members is compared in the methods that have both. The methods disagree on it if two put it in opposite orders, each by more than any stated margin, and it's otherwise too close to tell if one is within that margin. Signs are counted likewise. A percentage is null where the mean size is within the margin. Agreement between methods doesn't show that they're right.", "quantities": [{"quantity": "the barrier from the lowest earlier minimum on the surface to the saddle, in eV", "methods_and_checks": ["Plane-wave PAW DFT on slabs in the DFT code, with no zero-point terms. A learned potential proposed the structures, r²SCAN+rVV10 converged them, and any other method is a single point on those. This sort of step missed our check against measurements. Against 3 measured activation energies of hydrides' and HCl's sticking on Si(001) and Ge(001), with zero-point terms added and the lowest of our mechanisms for each, r²SCAN+rVV10 was off by 0.33 eV on average (98% of their mean size), and too low in each. On the same structures the error was 0.26 eV (77%) in HSE06-D3(BJ), 0.21 eV (62%) in rev-vdW-DF2, 0.19 eV (57%) in RPBE. An apparent activation energy of sticking is only a rough measure of the saddle's energy from the gas. RPBE has no dispersion term, so can put a state that dispersion binds, as it does a large adsorbed molecule, far too high. The methods' agreement is therefore also counted without it."], "members": [{"member": "at two neighbouring rebonded atoms at a step's foot (bare Ge and bare Ge)", "r²SCAN+rVV10": 0.26, "HSE06-D3(BJ)": 0.21, "rev-vdW-DF2": 0.1, "RPBE": 0.18}, {"member": "at two neighbouring rebonded atoms at a step's foot (bare Si and bare Ge)", "r²SCAN+rVV10": 0.22, "HSE06-D3(BJ)": 0.24, "rev-vdW-DF2": 0.25, "RPBE": 0.1}, {"member": "at two neighbouring rebonded atoms at a step's foot (bare Si and bare Si)", "note": "Its own record lists a doubt.", "r²SCAN+rVV10": 0.4, "HSE06-D3(BJ)": 0.34, "rev-vdW-DF2": 0.15, "RPBE": 0.2}], "agreement": {"margin": 0.03, "all methods but RPBE": {"on_each_member's_sign": {"agree": 3, "disagree": 0}, "on_each_pair's_order": {"agree": 1, "disagree": 2}}, "all methods": {"on_each_member's_sign": {"agree": 3, "disagree": 0}, "on_each_pair's_order": {"agree": 0, "disagree": 2, "too_close_to_tell": 1}}, "HSE06-D3(BJ) against r²SCAN+rVV10": {"on_each_member's_sign": {"agree": 3, "disagree": 0}, "on_each_pair's_order": {"agree": 2, "disagree": 0, "too_close_to_tell": 1}, "mean_difference": -0.03, "mean_absolute_difference_as_percent_of_the_mean_size": 14.8, "mean_absolute_difference_in_changes_between_members_as_percent_of_their_mean_size": 44.4}, "rev-vdW-DF2 against r²SCAN+rVV10": {"on_each_member's_sign": {"agree": 3, "disagree": 0}, "on_each_pair's_order": {"agree": 1, "disagree": 2}, "mean_difference": -0.127, "mean_absolute_difference_as_percent_of_the_mean_size": 50.0, "mean_absolute_difference_in_changes_between_members_as_percent_of_their_mean_size": 155.6}, "RPBE against r²SCAN+rVV10": {"on_each_member's_sign": {"agree": 3, "disagree": 0}, "on_each_pair's_order": {"agree": 2, "disagree": 0, "too_close_to_tell": 1}, "mean_difference": -0.133, "mean_absolute_difference_as_percent_of_the_mean_size": 45.5, "mean_absolute_difference_in_changes_between_members_as_percent_of_their_mean_size": 66.7}}}, {"quantity": "the largest rise on the whole way from the reactants to the products, any desorption included, in eV", "methods_and_checks": ["Plane-wave PAW DFT on slabs in the DFT code, with no zero-point terms. A learned potential proposed the structures, r²SCAN+rVV10 converged them, and any other method is a single point on those. This sort of step missed our check against measurements. Against 3 measured activation energies of hydrides' and HCl's sticking on Si(001) and Ge(001), with zero-point terms added and the lowest of our mechanisms for each, r²SCAN+rVV10 was off by 0.33 eV on average (98% of their mean size), and too low in each. On the same structures the error was 0.26 eV (77%) in HSE06-D3(BJ), 0.21 eV (62%) in rev-vdW-DF2, 0.19 eV (57%) in RPBE. An apparent activation energy of sticking is only a rough measure of the saddle's energy from the gas. RPBE has no dispersion term, so can put a state that dispersion binds, as it does a large adsorbed molecule, far too high. The methods' agreement is therefore also counted without it."], "members": [{"member": "at two neighbouring rebonded atoms at a step's foot (bare Ge and bare Ge)", "r²SCAN+rVV10": 0.26, "HSE06-D3(BJ)": 0.21, "rev-vdW-DF2": 0.1, "RPBE": 0.43}, {"member": "at two neighbouring rebonded atoms at a step's foot (bare Si and bare Ge)", "r²SCAN+rVV10": 0.22, "HSE06-D3(BJ)": 0.24, "rev-vdW-DF2": 0.25, "RPBE": 0.37}, {"member": "at two neighbouring rebonded atoms at a step's foot (bare Si and bare Si)", "note": "Its own record lists a doubt.", "r²SCAN+rVV10": 0.4, "HSE06-D3(BJ)": 0.34, "rev-vdW-DF2": 0.15, "RPBE": 0.45}], "agreement": {"margin": 0.03, "all methods but RPBE": {"on_each_member's_sign": {"agree": 3, "disagree": 0}, "on_each_pair's_order": {"agree": 1, "disagree": 2}}, "all methods": {"on_each_member's_sign": {"agree": 3, "disagree": 0}, "on_each_pair's_order": {"agree": 0, "disagree": 2, "too_close_to_tell": 1}}, "HSE06-D3(BJ) against r²SCAN+rVV10": {"on_each_member's_sign": {"agree": 3, "disagree": 0}, "on_each_pair's_order": {"agree": 2, "disagree": 0, "too_close_to_tell": 1}, "mean_difference": -0.03, "mean_absolute_difference_as_percent_of_the_mean_size": 14.8, "mean_absolute_difference_in_changes_between_members_as_percent_of_their_mean_size": 44.4}, "rev-vdW-DF2 against r²SCAN+rVV10": {"on_each_member's_sign": {"agree": 3, "disagree": 0}, "on_each_pair's_order": {"agree": 1, "disagree": 2}, "mean_difference": -0.127, "mean_absolute_difference_as_percent_of_the_mean_size": 50.0, "mean_absolute_difference_in_changes_between_members_as_percent_of_their_mean_size": 155.6}, "RPBE against r²SCAN+rVV10": {"on_each_member's_sign": {"agree": 3, "disagree": 0}, "on_each_pair's_order": {"agree": 2, "disagree": 0, "too_close_to_tell": 1}, "mean_difference": 0.123, "mean_absolute_difference_as_percent_of_the_mean_size": 42.0, "mean_absolute_difference_in_changes_between_members_as_percent_of_their_mean_size": 66.7}}}, {"quantity": "the saddle's energy from the gas, in eV", "methods_and_checks": ["Plane-wave PAW DFT on slabs in the DFT code, with no zero-point terms. A learned potential proposed the structures, r²SCAN+rVV10 converged them, and any other method is a single point on those. This sort of step missed our check against measurements. Against 3 measured activation energies of hydrides' and HCl's sticking on Si(001) and Ge(001), with zero-point terms added and the lowest of our mechanisms for each, r²SCAN+rVV10 was off by 0.33 eV on average (98% of their mean size), and too low in each. On the same structures the error was 0.26 eV (77%) in HSE06-D3(BJ), 0.21 eV (62%) in rev-vdW-DF2, 0.19 eV (57%) in RPBE. An apparent activation energy of sticking is only a rough measure of the saddle's energy from the gas. RPBE has no dispersion term, so can put a state that dispersion binds, as it does a large adsorbed molecule, far too high. The methods' agreement is therefore also counted without it."], "members": [{"member": "at two neighbouring rebonded atoms at a step's foot (bare Ge and bare Ge)", "r²SCAN+rVV10": -0.13, "HSE06-D3(BJ)": -0.36, "rev-vdW-DF2": -0.32, "RPBE": 0.43}, {"member": "at two neighbouring rebonded atoms at a step's foot (bare Si and bare Ge)", "r²SCAN+rVV10": -0.17, "HSE06-D3(BJ)": -0.39, "rev-vdW-DF2": -0.38, "RPBE": 0.37}, {"member": "at two neighbouring rebonded atoms at a step's foot (bare Si and bare Si)", "note": "Its own record lists a doubt.", "r²SCAN+rVV10": 0.01, "HSE06-D3(BJ)": -0.24, "rev-vdW-DF2": -0.26, "RPBE": 0.45}], "agreement": {"margin": 0.03, "all methods but RPBE": {"on_each_member's_sign": {"agree": 2, "disagree": 0, "too_close_to_tell": 1}, "on_each_pair's_order": {"agree": 2, "disagree": 0, "too_close_to_tell": 1}}, "all methods": {"on_each_member's_sign": {"agree": 0, "disagree": 3}, "on_each_pair's_order": {"agree": 1, "disagree": 0, "too_close_to_tell": 2}}, "HSE06-D3(BJ) against r²SCAN+rVV10": {"on_each_member's_sign": {"agree": 2, "disagree": 0, "too_close_to_tell": 1}, "on_each_pair's_order": {"agree": 2, "disagree": 0, "too_close_to_tell": 1}, "mean_difference": -0.233, "mean_absolute_difference_as_percent_of_the_mean_size": 225.8, "mean_absolute_difference_in_changes_between_members_as_percent_of_their_mean_size": 16.7}, "rev-vdW-DF2 against r²SCAN+rVV10": {"on_each_member's_sign": {"agree": 2, "disagree": 0, "too_close_to_tell": 1}, "on_each_pair's_order": {"agree": 3, "disagree": 0}, "mean_difference": -0.223, "mean_absolute_difference_as_percent_of_the_mean_size": 216.1, "mean_absolute_difference_in_changes_between_members_as_percent_of_their_mean_size": 44.4}, "RPBE against r²SCAN+rVV10": {"on_each_member's_sign": {"agree": 0, "disagree": 2, "too_close_to_tell": 1}, "on_each_pair's_order": {"agree": 2, "disagree": 0, "too_close_to_tell": 1}, "mean_difference": 0.513, "mean_absolute_difference_as_percent_of_the_mean_size": 496.8, "mean_absolute_difference_in_changes_between_members_as_percent_of_their_mean_size": 66.7}}}, {"quantity": "the adsorption energy, in eV", "methods_and_checks": ["Plane-wave PAW DFT on slabs in the DFT code, with no zero-point terms. A learned potential proposed the structures, r²SCAN+rVV10 converged them, and any other method is a single point on those. This sort of step missed our check against measurements. Against 3 measured activation energies of hydrides' and HCl's sticking on Si(001) and Ge(001), with zero-point terms added and the lowest of our mechanisms for each, r²SCAN+rVV10 was off by 0.33 eV on average (98% of their mean size), and too low in each. On the same structures the error was 0.26 eV (77%) in HSE06-D3(BJ), 0.21 eV (62%) in rev-vdW-DF2, 0.19 eV (57%) in RPBE. An apparent activation energy of sticking is only a rough measure of the saddle's energy from the gas. RPBE has no dispersion term, so can put a state that dispersion binds, as it does a large adsorbed molecule, far too high. The methods' agreement is therefore also counted without it."], "members": [{"member": "at two neighbouring rebonded atoms at a step's foot (bare Ge and bare Ge)", "r²SCAN+rVV10": -0.4, "HSE06-D3(BJ)": -0.57, "rev-vdW-DF2": -0.41, "RPBE": 0.25}, {"member": "at two neighbouring rebonded atoms at a step's foot (bare Si and bare Ge)", "r²SCAN+rVV10": -0.39, "HSE06-D3(BJ)": -0.63, "rev-vdW-DF2": -0.63, "RPBE": 0.26}, {"member": "at two neighbouring rebonded atoms at a step's foot (bare Si and bare Si)", "note": "Its own record lists a doubt.", "r²SCAN+rVV10": -0.39, "HSE06-D3(BJ)": -0.58, "rev-vdW-DF2": -0.41, "RPBE": 0.24}], "agreement": {"margin": 0.03, "all methods but RPBE": {"on_each_member's_sign": {"agree": 3, "disagree": 0}, "on_each_pair's_order": {"agree": 0, "disagree": 0, "too_close_to_tell": 3}}, "all methods": {"on_each_member's_sign": {"agree": 0, "disagree": 3}, "on_each_pair's_order": {"agree": 0, "disagree": 0, "too_close_to_tell": 3}}, "HSE06-D3(BJ) against r²SCAN+rVV10": {"on_each_member's_sign": {"agree": 3, "disagree": 0}, "on_each_pair's_order": {"agree": 0, "disagree": 0, "too_close_to_tell": 3}, "mean_difference": -0.2, "mean_absolute_difference_as_percent_of_the_mean_size": 50.8, "mean_absolute_difference_in_changes_between_members_as_percent_of_their_mean_size": null}, "rev-vdW-DF2 against r²SCAN+rVV10": {"on_each_member's_sign": {"agree": 3, "disagree": 0}, "on_each_pair's_order": {"agree": 0, "disagree": 0, "too_close_to_tell": 3}, "mean_difference": -0.09, "mean_absolute_difference_as_percent_of_the_mean_size": 22.9, "mean_absolute_difference_in_changes_between_members_as_percent_of_their_mean_size": null}, "RPBE against r²SCAN+rVV10": {"on_each_member's_sign": {"agree": 0, "disagree": 3}, "on_each_pair's_order": {"agree": 0, "disagree": 0, "too_close_to_tell": 3}, "mean_difference": 0.643, "mean_absolute_difference_as_percent_of_the_mean_size": 163.6, "mean_absolute_difference_in_changes_between_members_as_percent_of_their_mean_size": null}}}, {"quantity": "the reaction energy, in eV", "methods_and_checks": ["Plane-wave PAW DFT on slabs in the DFT code, with no zero-point terms. A learned potential proposed the structures, r²SCAN+rVV10 converged them, and any other method is a single point on those. This sort of step missed our check against measurements. Against 3 measured activation energies of hydrides' and HCl's sticking on Si(001) and Ge(001), with zero-point terms added and the lowest of our mechanisms for each, r²SCAN+rVV10 was off by 0.33 eV on average (98% of their mean size), and too low in each. On the same structures the error was 0.26 eV (77%) in HSE06-D3(BJ), 0.21 eV (62%) in rev-vdW-DF2, 0.19 eV (57%) in RPBE. An apparent activation energy of sticking is only a rough measure of the saddle's energy from the gas. RPBE has no dispersion term, so can put a state that dispersion binds, as it does a large adsorbed molecule, far too high. The methods' agreement is therefore also counted without it."], "members": [{"member": "at two neighbouring rebonded atoms at a step's foot (bare Ge and bare Ge)", "r²SCAN+rVV10": -1.97, "HSE06-D3(BJ)": -2.24, "rev-vdW-DF2": -1.92, "RPBE": -1.18}, {"member": "at two neighbouring rebonded atoms at a step's foot (bare Si and bare Ge)", "r²SCAN+rVV10": -2.44, "HSE06-D3(BJ)": -2.7, "rev-vdW-DF2": -2.42, "RPBE": -1.66}, {"member": "at two neighbouring rebonded atoms at a step's foot (bare Si and bare Si)", "note": "Its own record lists a doubt.", "r²SCAN+rVV10": -2.64, "HSE06-D3(BJ)": -2.9, "rev-vdW-DF2": -2.69, "RPBE": -1.91}], "agreement": {"margin": 0.03, "all methods but RPBE": {"on_each_member's_sign": {"agree": 3, "disagree": 0}, "on_each_pair's_order": {"agree": 3, "disagree": 0}}, "all methods": {"on_each_member's_sign": {"agree": 3, "disagree": 0}, "on_each_pair's_order": {"agree": 3, "disagree": 0}}, "HSE06-D3(BJ) against r²SCAN+rVV10": {"on_each_member's_sign": {"agree": 3, "disagree": 0}, "on_each_pair's_order": {"agree": 3, "disagree": 0}, "mean_difference": -0.263, "mean_absolute_difference_as_percent_of_the_mean_size": 11.2, "mean_absolute_difference_in_changes_between_members_as_percent_of_their_mean_size": 1.5}, "rev-vdW-DF2 against r²SCAN+rVV10": {"on_each_member's_sign": {"agree": 3, "disagree": 0}, "on_each_pair's_order": {"agree": 3, "disagree": 0}, "mean_difference": 0.00667, "mean_absolute_difference_as_percent_of_the_mean_size": 1.7, "mean_absolute_difference_in_changes_between_members_as_percent_of_their_mean_size": 14.9}, "RPBE against r²SCAN+rVV10": {"on_each_member's_sign": {"agree": 3, "disagree": 0}, "on_each_pair's_order": {"agree": 3, "disagree": 0}, "mean_difference": 0.767, "mean_absolute_difference_as_percent_of_the_mean_size": 32.6, "mean_absolute_difference_in_changes_between_members_as_percent_of_their_mean_size": 9.0}}}]}